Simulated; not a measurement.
{"reaction": "[Ba(C₆H₄O₂)(H₂O)₆] + H₂O ⇌ [Ba(C₆H₄O₂)(OH)(H₂O)₆]⁻ + H⁺", "what": "Loss of a proton from Ba(II) with 1 × catecholate, at a net charge of 0", "ligand": {"name": "catecholate", "as_a_neutral_molecule": "C₆H₆O₂", "SMILES_without_its_movable_protons,_and_with_its_donors_numbered": "[O-:1]c1ccccc1[O-:2]"}, "about": "An equilibrium in water at 25 °C and infinite dilution, of the sort that decides what wet etches, cleans and polishes dissolve and keep in solution. A complex here has one central atom, and is given in its lowest form found, with whatever number of bound waters that has. Ions and ligands are crossed to fill series, so many of these species would really precipitate, polymerise or react further, or form too slowly to be seen, and none of that is considered.", "series": ["Loss of a proton from M(II) with 1 × catecholate, at a net charge of 0", "Loss of a proton from Ba(II) with 1 × L, at a net charge of 0", "Loss of a proton from Ba(II) with n × catecholate, at a net charge of +2 − 2n", "Loss of a proton from Ba(II) with 1 × catecholate, at a net charge of q"], "method": {"solvent": "There are two models of the water, both inside a continuum. The fuller one gives each solute 12 explicit outer waters, beyond any that are bound to its centre. The other has no outer waters. The continuum has no hydrogen bonds, and hydrates small or highly charged ions too weakly, so without outer waters a reaction that neutralises charge is often too favourable by many powers of ten.", "structures": "The learned potential OrbMol-v2, with a cheap continuum and corrections from DFT, searched the number of bound waters, the donors, the protons' places, the shape and the conformation. The lowest forms were then relaxed in B3LYP-D4 by PySCF, in C-PCM water with SMD's radii, with def2-SVP on H to F, def2-TZVP on heavier atoms (less the main groups' f functions), and diffuse functions on N, chalcogens and halogens. They were ranked by their free energy in ωB97M-V, the main method, less 8 kJ/mol for each bound water, which is our estimate of its gain from outer waters. The lowest was given outer waters, as were any close second and any likely form with one or two more bound waters, which may last only among outer ones. The lowest of those was then taken, by that method and the potential's vibrations, or by DFT's own where those were in doubt. It's used in every method. The model with no outer waters uses the form from which that cluster was begun, which needn't be its own lowest. Except under its clusters, a species is described below as it is with no outer waters.", "outer_waters": "The learned potential searched about 250 arrangements of the outer waters on that form, and B3LYP-D4 relaxed the whole of the likeliest cluster in which the solute keeps its protons and ligands. Its vibrations are from one-sided differences of DFT's forces, less the potential's estimate of their anharmonic error. A solute X has the chemical potential of X(H₂O)₁₂, less that of (H₂O)₁₂ at a twelfth of the liquid's concentration. One minimum so stands for the liquid's many arrangements. Bound waters may come off as it relaxes, which leaves more than 12 outer ones, and those further ones are subtracted at water's own chemical potential. The solute's conformation isn't searched again among the waters, so it may keep an inner hydrogen bond that they would really open. A free ligand, or an ion with only water's ligands, usually has the mean of two or three independent searches. Any CCSD(T) value with outer waters is ωB97M-V's, plus what CCSD(T) changes in the reaction without them, in which each proton is for this counted as H₃O⁺ less H₂O. There is none if a species has another form among the waters.", "free_energies": "All methods share the terms for nuclear motion: a rigid rotor with B3LYP-D4's unscaled harmonic vibrations, from differences of its forces, with Grimme's free-rotor entropy for modes under about 100 cm⁻¹. Small imaginary wavenumbers, which waters' nearly free turns often give, count as real. The terms include the spin's multiplicity and the symmetry number, which for a complex and its clusters is that of its donors on the nearest ideal polyhedron, halved if it's chiral and its ligand isn't. A linear complex has the whole molecule's, if that is larger. Other forms, conformers and orbital degeneracy aren't counted. Solutes are at 1 mol/L, and water is the pure liquid.", "energies": "Final energies are single points by PySCF, in the def2-TZVPD basis with density fitting, in SMD's continuum of water at 25 °C, with SMD18's radii for Br and I and at least 2 Å for each metal. Elements past Kr have def2's scalar-relativistic core potentials, and there is no other relativity, no spin–orbit coupling and no counterpoise correction. The second continuum is C-PCM, with 1.2 times the van der Waals radii (1.32 Å for H, and at least 2.4 Å for metals) and no surface tensions. The values in a vacuum are on the same structures. There most ions with two or more negative charges don't bind their last electrons, which only the basis holds in. Ba's radius in SMD is set to 2.68 Å, from Mantina and colleagues (doi:10.1021/jp8111556), in place of PySCF's default of 2.49 Å.", "water": "With outer waters, a water molecule's chemical potential is the step from (H₂O)₁₂ to (H₂O)₁₃, by the means of about 16 searches of each. Without them, it's that of one molecule in the continuum, at 55.34 mol/L.", "protons": "With outer waters, the proton's chemical potential is calculated, as the step from (H₂O)₁₂ to H⁺(H₂O)₁₂. Without them it isn't calculated: its hydration free energy is −1112.5 kJ/mol, which Tissandier and colleagues derived from measurements (as given by Kelly, Cramer and Truhlar, J. Phys. Chem. B 111, 408).", "properties": "Charges, spins and Wiberg's bond orders are of ωB97M-V's orbitals in SMD, in intrinsic atomic orbitals that are built on the free atoms' Hartree–Fock orbitals. The frontier levels are that calculation's too, where the lowest empty one is often a diffuse state, and the dipole is about the centre of mass.", "tests": "Of 464 species that were searched again with twice the starts, 13 came out over 14 kJ/mol lower with outer waters, which is 2.5 powers of ten in a constant, and 13 as much higher. The largest fall was 25 kJ/mol. Of 925 searches of outer waters on ions that had several, 1 ended over 25 kJ/mol above their middle one, or the lower of two. Such a stray is left out, but wouldn't be noticed in a complex with a ligand, which nearly always has only one. In 189 reactions with no outer waters, ωB97M-V/def2-QZVPPD was 2.9 kJ/mol from the main method on average (4.2% of their free energies' mean size). In 189 reactions with no outer waters, ωB97M-V by Psi4 was 0.9 kJ/mol from the main method on average (1.3% of their free energies' mean size).", "runs": "The runs below include those on rival forms, whose warnings needn't apply to the forms that are used."}, "results": [{"model": "with 12 outer waters", "equation": "[Ba(C₆H₄O₂)(H₂O)₆] + H₂O ⇌ [Ba(C₆H₄O₂)(OH)(H₂O)₆]⁻ + H⁺", "known_error": "Against 183 pKa values of complexes and oxoacids that were measured, or follow from measured constants, ωB97M-V's values with 12 outer waters were 1.6 powers of ten off on average (26% of their mean size), with a mean error of −0.3. The other methods' average misses were: PBE0-D3(BJ) 2.2, r²SCAN-D4 2.6, CCSD(T) 2.1 (on 81). Between like-charged cases that differ only in the ion or the ligand, the 1548 changes were off by 55% of their measured mean size, and 90% of the 1221 of a power of ten or more had the right sign. Within one oxidation state, the 563 changes were off by 80% of their measured mean size, and 85% of the 362 of a power of ten or more had the right sign. The check of ωB97M-V, whose marks were 2 powers of ten, 50% and 85%, was missed. For the 50 with this case's charges, the mean error was −1.0, with a standard deviation of 2.2. For the 4 with this ion, the mean error was −0.5. Too few have this ligand to give an error for those.", "scatter": "Independent searches of one solute's outer waters scatter by about 6 kJ/mol, which here is a standard deviation of about 1.4 in the value.", "pKa": {"ωB97M-V": 14.8, "PBE0-D3(BJ)": 12.4, "r²SCAN-D4": 10.8}, "agreement": "The 3 methods agree in sign, and span 4.0, or 27% of ωB97M-V's value. They share the structures and the model of the water, whose errors aren't in that spread."}, {"model": "with no outer waters", "equation": "[Ba(C₆H₄O₂)(H₂O)₆] + H₂O ⇌ [Ba(C₆H₄O₂)(OH)(H₂O)₆]⁻ + H⁺", "known_error": "Against 184 pKa values of complexes and oxoacids that were measured, or follow from measured constants, ωB97M-V's values with no outer waters were 3.7 powers of ten off on average (61% of their mean size), with a mean error of −1.6. The other methods' average misses were: PBE0-D3(BJ) 3.7, r²SCAN-D4 3.6, LC-ωPBE-D3(BJ) 3.8, CCSD(T) 4.3 (on 98). Between like-charged cases that differ only in the ion or the ligand, the 1583 changes were off by 91% of their measured mean size, and 87% of the 1256 of a power of ten or more had the right sign. Within one oxidation state, the 564 changes were off by 118% of their measured mean size, and 85% of the 363 of a power of ten or more had the right sign. The check of ωB97M-V, whose marks were 2 powers of ten, 50% and 85%, was missed. For the 51 with this case's charges, the mean error was −1.4, with a standard deviation of 3.9. For the 4 with this ion, the mean error was −2.1. Too few have this ligand to give an error for those.", "pKa": {"ωB97M-V": 16.4, "PBE0-D3(BJ)": 18.3, "r²SCAN-D4": 16.4, "LC-ωPBE-D3(BJ)": 19.4}, "agreement": "The 4 methods agree in sign, and span 3.0, or 18% of ωB97M-V's value. They share the structures and the model of the water, whose errors aren't in that spread.", "in_another_continuum": {"ωB97M-V in C-PCM": 16.8}}], "free_energy's_parts_kJ_per_mol": {"ωB97M-V energy in a vacuum": 1331.1, "ωB97M-V SMD solvation": -112.5, "the protons' cited hydration": -1112.5, "B3LYP-D4 nuclear motion, with spin and symmetry": -12.4, "total with no outer waters": 93.6, "ωB97M-V change to the model with outer waters": -9.1, "total with 12 outer waters": 84.5}, "species": [{"species": "[Ba(C₆H₄O₂)(H₂O)₆]", "spin": "singlet", "coordination_number": 8, "shape": "distorted dodecahedral", "bonds_to_the_centre": [{"donor": "phenolic O of C₆H₄O₂", "B3LYP-D4_lengths_Å": [2.701, 2.725], "ωB97M-V_bond_orders": [0.04, 0.04]}, {"donor": "H₂O", "B3LYP-D4_lengths_Å": [2.801, 2.808, 2.827, 2.837, 2.94, 2.979], "ωB97M-V_bond_orders": [0.04, 0.04, 0.04, 0.04, 0.03, 0.03]}], "ωB97M-V_charges_e": {"Ba": 1.84, "C₆H₄O₂": -1.72, "H₂O, on average": -0.02}, "most_positive_proton": {"on": "O", "ωB97M-V_charge_e": 0.424, "B3LYP-D4_bond_length_Å": 0.97}, "ωB97M-V_levels_eV": {"highest filled": -6.914, "lowest empty": 0.335}, "ωB97M-V_dipole_D": 22.03, "ωB97M-V_SMD_solvation_energy_kJ_per_mol": -242.5, "B3LYP-D4_zero_point_energy_kJ_per_mol": 588.4, "symmetry_number": 0.5, "searched": {"relaxations by the learned potential": 176, "constitutions ranked by DFT": 26, "forms that DFT began to relax": 9}, "other_forms": [{"form": "[Ba(C₆H₄O₂)(H₂O)₅]", "spin": "singlet", "shape": "capped trigonal prismatic", "donors": {"phenolic O of C₆H₄O₂": 2, "H₂O": 5}, "free_energy_above_it_with_no_outer_waters_kJ_per_mol": {"ωB97M-V": -4.3, "PBE0-D3(BJ)": -5.4, "r²SCAN-D4": -0.7, "LC-ωPBE-D3(BJ)": -6.7}}], "B3LYP-D4_harmonic_wavenumbers_cm⁻¹": "20 24 29 32 37 40 42 44 53 56 71 93 98 109 111 116 118 126 139 147 157 165 175 188 194 199 201 215 242 247 270 276 297 303 320 322 386 408 475 488 507 528 582 588 603 750 765 786 858 861 896 926 937 967 1046 1104 1138 1226 1282 1287 1331 1458 1505 1576 1580 1581 1582 1583 1595 1598 1610 3008 3016 3145 3148 3162 3177 3743 3766 3766 3768 3820 3822 3832 3844 3846 3846", "B3LYP-D4_atoms_Å": "Ba 0.000 0.000 0.000; O 0.812 -1.780 -1.897; C 2.142 -1.870 -1.970; C 2.806 -2.181 -3.172; C 4.207 -2.260 -3.254; C 4.978 -2.022 -2.115; C 4.344 -1.705 -0.902; C 2.943 -1.621 -0.790; O 2.336 -1.307 0.356; H 2.193 -2.363 -4.061; H 4.684 -2.504 -4.208; H 6.070 -2.077 -2.160; H 4.940 -1.515 -0.003; O -0.722 -2.849 -0.085; O -1.030 -0.512 2.554; O 1.716 1.442 -1.739; O -2.395 0.010 -1.466; O 2.314 0.948 1.618; O -0.846 2.696 0.072; H -0.102 -2.655 -0.854; H -1.550 -3.152 -0.486; H -0.962 0.084 3.316; H -1.054 -1.403 2.936; H 2.352 0.863 -2.191; H 1.389 2.037 -2.432; H -2.810 0.795 -1.855; H -2.715 -0.734 -2.000; H 2.581 0.092 1.161; H 2.865 1.639 1.222; H -1.720 2.989 0.373; H -0.251 3.431 0.287", "forms_compared_with_outer_waters": {"about": "Each is from its own search, and as DFT left it. Their free energies are by ωB97M-V and the learned potential's vibrations, and are unsure by about 10 kJ/mol. ", "forms": [{"form": "[Ba(C₆H₄O₂)(H₂O)₆]", "spin": "singlet", "shape": "dodecahedral", "donors": {"phenolic O of C₆H₄O₂": 2, "H₂O": 6}, "free_energy_kJ_per_mol": 0}, {"form": "[Ba(C₆H₄O₂)(H₂O)₅]", "spin": "singlet", "shape": "pentagonal bipyramidal", "donors": {"phenolic O of C₆H₄O₂": 2, "H₂O": 5}, "free_energy_kJ_per_mol": 17}]}, "its_clusters_with_outer_waters": [{"hydrogen_bonds_given_to_the_outer_waters": 11, "hydrogen_bonds_taken_from_them": 8, "ωB97M-V_charge_on_them_e": 0.02, "B3LYP-D4_bonds_to_the_centre_Å": {"phenolic O of C₆H₄O₂": [2.672, 2.774], "H₂O": [2.807, 2.816, 2.85, 2.872, 2.967, 3.102]}, "ωB97M-V_chemical_potential_less_that_with_no_outer_waters_kJ_per_mol": -32.2}], "the_first_cluster's_B3LYP-D4_atoms_Å": "Ba 0.000 0.000 0.000; O 0.474 -1.989 -1.875; C 1.674 -2.602 -1.844; C 2.070 -3.499 -2.850; C 3.319 -4.139 -2.816; C 4.195 -3.886 -1.759; C 3.820 -2.992 -0.744; C 2.576 -2.335 -0.760; O 2.219 -1.475 0.205; H 1.375 -3.691 -3.672; H 3.598 -4.831 -3.616; H 5.171 -4.378 -1.716; H 4.500 -2.785 0.088; O -1.081 -2.905 0.134; O -0.799 -0.353 2.713; O -0.223 1.611 -2.299; O -2.838 -0.098 -0.426; O 1.919 1.985 0.508; O -1.440 2.418 0.939; H -0.498 -2.759 -0.655; H -1.989 -2.908 -0.230; H -1.749 -0.102 2.729; H -0.751 -1.328 2.886; H -0.105 1.003 -3.070; H -1.146 1.940 -2.319; H -3.063 0.680 -0.979; H -3.174 -0.908 -0.877; H 2.742 1.534 0.809; H 1.630 2.575 1.237; H -2.130 2.065 1.535; H -0.808 2.902 1.516; O -1.547 -3.096 -3.296; H -1.626 -2.567 -4.116; H -0.757 -2.719 -2.818; O 0.431 -0.367 -4.056; H -0.278 -0.704 -4.640; H 0.453 -1.001 -3.290; O 0.808 1.268 4.186; H 0.199 0.642 3.716; H 0.450 1.351 5.082; O 0.612 3.390 2.520; H 0.687 2.707 3.237; H 0.771 4.249 2.938; O -2.774 2.447 -1.536; H -2.381 2.707 -0.676; H -3.426 3.144 -1.775; O -3.312 0.648 2.157; H -3.356 0.289 1.236; H -4.205 0.579 2.525; O 2.298 -2.572 2.603; H 2.558 -1.864 3.211; H 2.298 -2.144 1.692; O -3.405 -2.552 -1.452; H -2.808 -2.775 -2.220; H -4.243 -3.012 -1.605; O -4.637 4.350 -2.307; H -4.282 5.254 -2.305; H -5.400 4.389 -1.709; O -0.406 -3.043 2.815; H -0.656 -3.116 1.867; H 0.578 -2.942 2.797; O 4.023 0.276 0.998; H 3.391 -0.453 0.709; H 4.248 0.068 1.916; O -1.681 -1.455 -5.602; H -2.479 -0.918 -5.729; H -1.496 -1.843 -6.472"}, {"species": "[Ba(C₆H₄O₂)(OH)(H₂O)₆]⁻", "spin": "singlet", "coordination_number": 9, "shape": "distorted capped square antiprismatic", "bonds_to_the_centre": [{"donor": "phenolic O of C₆H₄O₂", "B3LYP-D4_lengths_Å": [2.704, 2.863], "ωB97M-V_bond_orders": [0.05, "under 0.03"]}, {"donor": "OH", "B3LYP-D4_lengths_Å": [2.699], "ωB97M-V_bond_orders": [0.05]}, {"donor": "H₂O", "B3LYP-D4_lengths_Å": [2.826, 2.832, 2.983, 2.998, 2.998, 3.031], "ωB97M-V_bond_orders": [0.04, 0.04, 0.03, 0.03, 0.03, "under 0.03"]}], "ωB97M-V_charges_e": {"Ba": 1.83, "C₆H₄O₂": -1.63, "H₂O, on average": -0.06, "OH": -0.81}, "most_positive_proton": {"on": "O", "ωB97M-V_charge_e": 0.422, "B3LYP-D4_bond_length_Å": 0.97}, "ωB97M-V_levels_eV": {"highest filled": -7.005, "lowest empty": 0.407}, "ωB97M-V_dipole_D": 18.38, "ωB97M-V_SMD_solvation_energy_kJ_per_mol": -385.8, "B3LYP-D4_zero_point_energy_kJ_per_mol": 620.3, "symmetry_number": 1, "searched": {"relaxations by the learned potential": 176, "constitutions ranked by DFT": 27, "forms that DFT began to relax": 9}, "other_forms": [{"form": "[Ba(C₆H₄O₂)(OH)(H₂O)₅]⁻", "spin": "singlet", "shape": "dodecahedral", "donors": {"phenolic O of C₆H₄O₂": 2, "H₂O": 5, "OH": 1}, "free_energy_above_it_with_no_outer_waters_kJ_per_mol": {"ωB97M-V": 4.0, "PBE0-D3(BJ)": -1.4, "r²SCAN-D4": 0.7, "LC-ωPBE-D3(BJ)": 0.6}}], "B3LYP-D4_harmonic_wavenumbers_cm⁻¹": "26 29 30 41 41 46 47 52 56 59 67 76 89 101 106 108 110 116 121 132 146 151 182 186 196 215 232 243 246 252 258 265 288 294 299 316 343 348 372 472 489 506 518 528 560 579 590 604 754 768 786 856 865 902 920 937 944 972 1048 1105 1111 1139 1225 1279 1293 1330 1459 1507 1572 1578 1582 1588 1591 1600 1607 1617 2565 2996 3022 3068 3147 3151 3164 3179 3768 3769 3817 3821 3822 3823 3824 3848 3849", "B3LYP-D4_atoms_Å": "Ba 0.000 0.000 0.000; O 0.635 1.691 2.012; C -0.274 2.420 2.660; C 0.092 3.390 3.616; C -0.861 4.164 4.297; C -2.220 3.981 4.030; C -2.612 3.022 3.082; C -1.677 2.235 2.387; O -2.063 1.321 1.480; H 1.159 3.528 3.820; H -0.534 4.906 5.032; H -2.976 4.575 4.552; H -3.673 2.866 2.862; O -1.598 -1.126 2.253; O 2.817 -0.916 0.466; O -2.259 -1.162 -1.251; O 0.925 -2.534 -0.085; O -1.869 2.124 -0.992; O 1.673 2.517 -0.229; O 0.955 0.202 -2.653; H -2.271 -2.045 -1.650; H 0.780 -3.250 0.549; H 3.427 -0.851 -0.283; H 1.333 2.398 0.711; H 0.670 -0.369 -3.383; H -2.117 1.916 -0.040; H -2.330 -1.721 2.034; H -1.940 -0.198 2.066; H 1.189 3.279 -0.582; H 2.188 -1.702 0.250; H -2.650 1.899 -1.518; H -2.900 -0.645 -1.765; H 1.191 1.043 -3.073", "its_clusters_with_outer_waters": [{"hydrogen_bonds_given_to_the_outer_waters": 9, "hydrogen_bonds_taken_from_them": 9, "ωB97M-V_charge_on_them_e": -0.34, "B3LYP-D4_bonds_to_the_centre_Å": {"phenolic O of C₆H₄O₂": [2.724, 2.858], "OH": [2.759], "H₂O": [2.847, 2.857, 2.918, 2.993, 3.092, 3.167]}, "ωB97M-V_chemical_potential_less_that_with_no_outer_waters_kJ_per_mol": -39.3}], "the_first_cluster's_B3LYP-D4_atoms_Å": "Ba 0.000 0.000 0.000; O 0.684 1.602 2.094; C -0.201 2.302 2.810; C 0.196 3.215 3.806; C -0.742 3.946 4.552; C -2.107 3.776 4.309; C -2.527 2.874 3.318; C -1.605 2.132 2.562; O -1.994 1.263 1.611; H 1.267 3.344 3.989; H -0.398 4.645 5.319; H -2.848 4.339 4.883; H -3.593 2.731 3.115; O -1.138 -1.173 2.507; O 2.702 -0.802 -0.401; O -2.656 -0.777 -0.926; O 0.140 -2.744 -0.243; O -1.728 2.452 -0.750; O 1.853 2.568 -0.038; O 0.049 0.463 -2.819; H -2.643 -1.765 -0.939; H 0.452 -3.151 0.578; H 3.549 -0.324 -0.582; H 1.406 2.389 0.838; H 0.374 -0.312 -3.345; H -2.030 2.087 0.125; H -1.861 -1.818 2.346; H -1.571 -0.297 2.367; H 1.330 3.272 -0.481; H 2.673 -1.574 -1.013; H -2.297 2.081 -1.449; H -3.312 -0.534 -0.231; H -0.890 0.597 -3.081; O -3.416 -2.720 1.846; H -3.833 -1.857 1.640; H -3.098 -3.060 0.979; O -2.686 0.914 -2.985; H -2.836 0.186 -2.327; H -3.362 0.813 -3.671; O -4.186 -0.060 1.259; H -3.423 0.563 1.495; H -4.984 0.483 1.194; O 5.046 0.572 -0.727; H 4.882 1.242 -0.009; H 5.800 0.049 -0.419; O 4.323 2.395 1.145; H 3.967 1.868 1.903; H 3.503 2.632 0.650; O 0.192 4.276 -1.502; H -0.560 3.702 -1.227; H 0.526 3.853 -2.326; O 1.988 -2.941 -1.953; H 1.213 -2.953 -1.250; H 2.385 -3.824 -1.957; O 3.037 0.944 3.116; H 2.127 1.212 2.785; H 3.115 -0.001 2.860; O -2.276 -3.431 -0.581; H -1.261 -3.230 -0.462; H -2.359 -4.172 -1.197; O 1.056 -1.694 -4.147; H 1.400 -2.238 -3.389; H 0.367 -2.238 -4.557; O 3.085 -1.713 2.162; H 2.987 -1.456 1.211; H 3.938 -2.168 2.212; O 1.228 2.804 -3.620; H 0.825 1.933 -3.375; H 0.898 2.990 -4.512"}], "run_times": ["a search by a learned potential (OrbMol-v2, with a cheap continuum), with single points and forces by B3LYP-D4 in C-PCM water in PySCF, 2 runs (36 to 37 atoms): 1,504 to 1,657 s each on 8 vCPUs (AMD EPYC, Intel Xeon).", "relaxation of the likeliest forms by B3LYP-D4 in C-PCM water, in PySCF, 2 runs (36 to 37 atoms): 4,236 to 5,255 s each on 16 vCPUs (AMD EPYC).", "a search by a learned potential (OrbMol-v2, with a cheap continuum), with single points by B3LYP-D4 in C-PCM water in PySCF (3 atoms): 18 s on 8 vCPUs (AMD EPYC).", "relaxation of the likeliest forms by B3LYP-D4 in C-PCM water, in PySCF (3 atoms): 17 s on 4 vCPUs (AMD EPYC).", "vibrations by B3LYP-D4 in C-PCM water, in PySCF (3 atoms): 5 s on 4 vCPUs (AMD EPYC).", "def2-TZVPD single points in PySCF, in four functionals in SMD water, and in ωB97M-V also in C-PCM and a vacuum (3 atoms): 11 s on 4 vCPUs (AMD EPYC).", "def2-TZVPD single points in PySCF, in four functionals in SMD water, and in ωB97M-V also in C-PCM and a vacuum, 6 runs (28 to 34 atoms): 746 to 1,698 s each on 8 vCPUs (AMD EPYC, Intel Xeon).", "vibrations by B3LYP-D4 in C-PCM water, in PySCF, 3 runs (28 to 31 atoms): 1,229 to 1,743 s each on 16 vCPUs (Intel Xeon).", "a search for forms with more bound waters by a learned potential (OrbMol-v2, with a cheap continuum), with single points by B3LYP-D4 in C-PCM water in PySCF (34 atoms): 201 s on 8 vCPUs (Intel Xeon).", "a search of outer waters by a learned potential (OrbMol-v2, with a cheap continuum), 4 runs (64 to 70 atoms): 1,473 to 1,965 s each on 32 vCPUs (AMD EPYC).", "relaxation with outer waters by B3LYP-D4 in C-PCM water, in PySCF, 4 runs (64 to 70 atoms): 1,140 to 1,960 s each on 32 vCPUs (AMD EPYC).", "def2-TZVPD single points in PySCF, in three functionals in SMD water, 4 runs (64 to 70 atoms): 2,113 to 2,897 s each on 32 vCPUs (AMD EPYC, Intel Xeon).", "vibrations with outer waters by B3LYP-D4 in C-PCM water, in PySCF, 9 runs (67 to 69 atoms): 3,107 to 6,315 s each on 32 vCPUs (AMD EPYC, Intel Xeon).", "vibrations by B3LYP-D4 in C-PCM water, in PySCF (33 atoms): 1,268 s on 32 vCPUs (AMD EPYC)."]}